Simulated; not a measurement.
{"formula": "MgCd4Se5", "space_group": "R3m", "property": "refractive index and optical absorption", "method": {"name": "r²SCAN+rVV10 by independent particles, moved to HSE06's gap, without excitons, local fields, phonons or spin–orbit coupling", "program": "dft", "known_error": "In our tests on 54 crystals with direct gaps over 1.2 eV, it missed the refractive index measured below the gap by 3% on average, while Abbe numbers were about a quarter too high, and absorption near the edge was often only half the measured."}, "notes": ["The onsets share the error of HSE06's gap. In our tests on 150 semiconductors to which it gave 1 to 4 eV, HSE06 missed the measured gap by 0.3 eV on average, and was up to about 1 eV too narrow in ionic ones.", "The remaining notes are on the crystal's structure and ground state.", "The gap in r²SCAN+rVV10 is typically 20 to 30% too narrow, by our tests."], "caution": "Some of these results are doubtful; see the notes after them.", "values": {"refractive_index_at_long_wavelengths": 2.4, "electronic_permittivity": 5.75, "refractive_index_at_589_nm": 2.65, "refractive_index_at_589_nm_by_polarisation": {"across c": 2.65, "along c": 2.66}, "birefringence_at_long_wavelengths": 0.004, "birefringence_at_589_nm": 0.014, "abbe_number": null, "onset_of_direct_absorption_at_1_per_μm_eV": 1.81, "onset_above_band_gap_eV": 0.04, "onset_of_direct_absorption_at_10_per_μm_eV": 3.1, "direct_absorption_at_589_nm_per_μm": 4.2, "efficiency_of_an_ideal_solar_cell_0.5_μm_thick_by_direct_absorption_percent": 25.9}, "structure": {"cell": {"a": 4.291, "c": 52.52}, "sites": [["Mg", "3a", 0, 0, 0], ["Cd", "3a", 0, 0, 0.1998], ["Cd", "3a", 0, 0, 0.3981], ["Cd", "3a", 0, 0, 0.6005], ["Cd", "3a", 0, 0, 0.7991], ["Se", "3a", 0, 0, 0.1495], ["Se", "3a", 0, 0, 0.3477], ["Se", "3a", 0, 0, 0.5503], ["Se", "3a", 0, 0, 0.7488], ["Se", "3a", 0, 0, 0.9512]], "relaxed_in": "r²SCAN+rVV10", "starting_structure": "a calculated one from the Alexandria database"}, "ground_state": {"method": "r²SCAN+rVV10", "program": "dft", "energy_above_hull_meV_per_atom": 7, "magnetic_order": "none"}, "notes_on_the_results": {"notes": ["Every transition is moved up by 0.49 eV, which makes the least direct gap 1.77 eV, as in HSE06. That is also its band gap.", "The transition across r²SCAN+rVV10's least direct gap, at Γ, is allowed: its Kane energy 2|p|²/m is 6.4 eV, as a mean over polarisations (9.5 across c and 0.00 along c). That is summed over the 2 transitions within about 0.03 eV of the lowest. Another strong transition lies only 0.11 eV higher, and isn't counted.", "Some polarisation reaches 1 per μm at 1.79 eV, and at 1.89 eV all of them do, a spread of 0.10 eV. By axis, it is first reached at 1.79 eV across c and 1.89 eV along c.", "Up to 9 eV, the mean ε₂, smoothed, has peaks of 5.7 at 4.4 eV, 11 at 6.0 eV and 8.0 at 8.1 eV.", "Light of 589 nm lies above the direct gap, so the index there is the real part of a complex one, which we haven't tested and which can change fast with the wavelength. The mean index doesn't rise from 656 nm to 486, where it is 2.68 and 2.60, so it has no Abbe number.", "Sunlight (AM1.5G) offers 20.6 mA/cm² above the band gap of 1.77 eV, of which a film 500 nm thick on a mirror, with no reflection at its front, absorbs 19.2. With only the radiative loss of a perfect absorber with that gap, a film's efficiency would be 25.9%.", "Spin–orbit coupling, which is left out, narrows the least direct gap by 0.14 eV, and may move the onsets by as much."]}, "run_times": {"this_property": ["HSE06 single point (10 atoms, 64 k-points): 47 s on 16 vCPUs (AMD EPYC).", "r²SCAN+rVV10 single point with independent-particle optics, 2 runs (10 atoms, 100 k-points): 31 s (1 k-point for the optics, 16 empty bands) and 7.1 min (50 empty bands) on 4 vCPUs (AMD EPYC).", "Together these used 43 vCPU-minutes."]}}